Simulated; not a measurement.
{"formula": "HfPtSn", "space_group": "F-43m", "property": "Pockels effect", "method": {"name": "r²SCAN perturbation theory for χ⁽²⁾, the Raman tensors, the Born charges and the vibrations at Γ, in a clamped cell at 0 K and at low optical frequency", "program": "The DFT code, with our own scripts for combining those by Veithen, Gonze and Ghosez's formula", "known_error": "In our tests on three crystals whose gaps in r²SCAN are under 1.5 eV, CdSe's r was 0.9 times the measured one, GaAs's 1.4 times, and CuCl's had the wrong sign."}, "notes": ["r is in Voigt's notation, with x, y and z along a, b and c. Symmetry gives the entries that aren't listed, and all change sign in the inverted crystal.", "Each largest value is over all polarisations of the light and directions of the field. The field's sense, which isn't given, is the one that makes r positive, and its parts' signs follow that.", "A field E changes the refractive index n by −n³rE/2.", "A direction in square brackets is a lattice vector's.", "The values leave out spin–orbit coupling.", "The remaining notes are on the crystal's structure and ground state.", "In an intermetallic compound, boride, carbide or silicide of a transition metal, the gap in r²SCAN can be too wide as well as too narrow.", "With spin–orbit coupling a gap in r²SCAN is usually too narrow, so it needn't be nearer the real one than the gap without."], "values": {"largest_r_pm_per_V": 0.59, "largest_n3r_pm_per_V": 33.1, "largest_n3r_over_the_permittivity_along_the_field_pm_per_V": 1.77, "of_the_largest_r": {"light_polarised": "along [111]", "field": "along [111]", "electrons_part_pm_per_V": 1.47, "ions_part_pm_per_V": -0.88, "clamped_permittivity_along_the_field": 18.7, "vibrations_that_give_most": [{"frequency_cm-1": 153, "part_pm_per_V": -0.76, "kinetic_energy": "64% on Hf, 21% on Pt and 15% on Sn"}, {"frequency_cm-1": 171, "part_pm_per_V": -0.12, "kinetic_energy": "61% on Sn and 39% on Pt"}]}, "r_pm_per_V": {"r41": 0.51}, "electrons_parts_pm_per_V": {"r41": 1.27}, "ions_parts_pm_per_V": {"r41": -0.76}, "refractive_index": 3.835}, "structure": {"cell": {"a": 6.344}, "sites": [["Hf", "4a", 0, 0, 0], ["Pt", "4c", 0.25, 0.25, 0.25], ["Sn", "4b", 0.5, 0.5, 0.5]], "relaxed_in": "r²SCAN", "starting_structure": "a calculated one from the Open Quantum Materials Database"}, "ground_state": {"method": "r²SCAN", "program": "dft", "energy_above_hull_meV_per_atom": 0, "magnetic_order": "none"}, "notes_on_the_results": {"notes": ["The electrons' response keeps r²SCAN's own gap, which is about 1.1 eV on its k-mesh, though a mesh can miss the band edges. The cell is clamped, as above its acoustic resonances, so the part that a piezoelectric strain adds is left out.", "The product n³r is largest for about the same light and field as r.", "The ratio of n³r to the clamped permittivity along the field is largest for about the same light and field as r."]}, "run_times": {"this_property": ["r²SCAN DFPT Raman tensors and χ⁽²⁾ with their ground state (3 atoms, 5×5×5 k-mesh, 8×8×8 k-mesh for the density and further k-points of its own for the field's response): 24 s on 16 vCPUs (AMD EPYC).", "r²SCAN DFPT Γ-point phonons, permittivity and Born charges with their ground state (3 atoms, 6×6×6 k-mesh, further k-points of its own for the field's response): 14 s on 4 vCPUs (AMD EPYC).", "Together these used 7.3 vCPU-minutes."]}}